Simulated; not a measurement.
{"formula": "Li2AgPO4", "space_group": "I-42m", "property": "spin–orbit splittings at the band edges", "method": {"name": "r²SCAN with spin–orbit coupling", "program": "dft", "known_error": "In our tests on 11 semiconductors with no atom heavier than tellurium, r²SCAN's split-off energies were typically 5% under the measured ones (in Carrier and Wei, arXiv:cond-mat/0403409), while its gaps are usually too narrow, and its spin splittings have had only one test against measurement (Sakano et al., arXiv:1205.3005)."}, "notes": ["The bands, and so the gap, were made self-consistent with spin–orbit coupling, with no atom moved.", "Coordinates of k are in the reciprocal axes of the conventional cell.", "The remaining notes are on the crystal's structure and ground state.", "r²SCAN puts Cu's and Ag's filled d levels too high, so such a compound's gap is typically 0.8 to 1.5 eV too narrow, and can close."], "values": {"r²SCAN_gap_without_the_coupling_eV": 2.68, "r²SCAN_gap_with_the_coupling_eV": 2.63, "valence_top_at": "near k = (0.58, 0, 0.03)", "conduction_bottom_at": "Γ", "valence_spin_splitting_meV": 54, "conduction_spin_splitting_meV": 0, "conduction_spin_splitting_coefficient_α_eV_Å": "under 0.05"}, "structure": {"cell": {"a": 4.827, "c": 7.415}, "sites": [["Li", "4d", 0, 0.5, 0.25], ["Ag", "2a", 0, 0, 0], ["P", "2b", 0, 0, 0.5], ["O", "8i", 0.1828, 0.1828, 0.3765]], "relaxed_in": "r²SCAN", "starting_structure": "a calculated one from the Alexandria database"}, "ground_state": {"method": "r²SCAN", "program": "dft", "energy_above_hull_meV_per_atom": 22, "magnetic_order": "none"}, "notes_on_the_results": {"notes": ["Without the coupling, neither edge is a threefold level that lies clear of the other bands, so no split-off energy is given.", "Spins at the valence edge: the band's two branches lie 54 meV apart. The edge is a valley away from the k-points at which time reversal makes them meet, so it has no linear coefficient. Of such points the band comes nearest to the edge at the zone-boundary point k = (0.5, 0, 0.5), 64 meV lower, near which its branches part by 2αk, with α of 0.10 eV Å along [1 0 −1], 0.06 along [0 1 0], and next to nothing at right angles to both.", "Spins at the conduction edge: the band's two branches lie within 1 meV of each other. Near Γ they have no splitting that is linear in k, or one with a coefficient under 0.05 eV Å."]}, "run_times": {"this_property": ["r²SCAN+SOC single point with band energies (8 atoms, 5×5×5 k-mesh, with a search for the band edges over many further k-points): 4 s on 16 vCPUs (AMD EPYC)."]}}